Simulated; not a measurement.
{"fragment": "CH4", "formula": "CH4", "covered_by": "CH3*, 12 in the cell, or 8.6 a nm²", "face": "Al₃Ti(110)", "about": "Part of a network of reactions for the thermal atomic layer deposition of Al3Ti on itself. The slab was cut from the crystal at rev-vdW-DF2's lattice (a = 3.833, c = 8.610 Å), and is 8.1 Å thick, with its lowest 57% of atoms held and Al outermost. In rev-vdW-DF2 it had the lowest surface energy of 23 endings of 9 low-index faces that aren't polar, each in its smallest cell, at chemical potentials midway between those of the film's equilibria with its two neighbouring solids. In rev-vdW-DF2's tests of this slab with Cl, CO and an adatom, a finer k-mesh than the energies' moved an energy of adsorption by up to 0.03 eV (1.9%), a wider cell (where the site was the same) by 0.007 eV (0.5%), and more held layers by 0.07 eV (4.5%), where the percentages are of those energies' mean size.", "method": "Plane-wave PAW DFT in our DFT code. rev-vdW-DF2 made the structures and vibrations, from starts that learned potentials proposed, and r²SCAN+rVV10, optB88-vdW and RPBE are single points on those structures. optB88-vdW is close kin to rev-vdW-DF2, so their agreement shows little. RPBE has no dispersion, so it binds large fragments too weakly, to the slab and to each other. A star marks what is adsorbed. Energies are electronic, with no zero-point energy unless they say so. PET-MAD ran with D3 dispersion. The slab is Al66Ti18, with its lowest 48 atoms held, in a cell of 1.40 nm² by 27.5 Å, with a dipole correction. Its k-mesh is 2×2 shifted for structures and 3×3 shifted for energies, which are extrapolated from a Gaussian smearing of 0.2 eV. Each energy had a search for lower electronic states. rev-vdW-DF2's also tested for a magnet, and the other methods have spin only where it found one. In a bond or a structure the slab's atoms are marked (s) and the layer's (l), and z is from the slab's highest atom under the layer alone. Atoms count as bonded within 1.22 times the sum of their covalent radii plus 0.1 Å, and hollows of different stacking aren't told apart. Wavenumbers are with the slab held still, so by the reduced mass the stretch of a bond to one of its atoms is too low, by up to about half where that atom is much the lighter. The layer is held still too, so the stretch of a heavy atom's bond to one of its light atoms can be several times too low. The layer's copies are spectators, and whatever the equation names is added to them. Every structure has that same count, which stay whole on the slab but are arranged anew, and its energy is taken against the layer alone, as its own search arranged it, which needn't be the lowest way. What is added can squeeze the spectators into the rest of a small cell, which can cost more than on a wide face at this coverage. Only a metal atom that is added, bare or in a complex, may bond to spectators, and not if one of its ligands is their like. Any other bond to one counts as another species, and so as another step. Whether such a layer would form, or last at a process's temperature, isn't tested here.", "the_layer_alone_in_rev-vdW-DF2": {"copies_by_their_bonds": {"C to 1 Al": 12}}, "known_errors": ["Against 9 binding energies of H, O and small molecules on Ru, Rh and Ir, derived from measurements, the mean absolute error was 0.33 eV (29% of the mean size) in rev-vdW-DF2, 0.49 (43%) in r²SCAN+rVV10, 0.33 (29%) in optB88-vdW and 0.29 (25%) in RPBE. In rev-vdW-DF2, all of them were too strong. RPBE's error is mostly that of NH₃ and two alkanes, which it binds too weakly or not at all. In rev-vdW-DF2, 7 differences between them of over 0.2 eV (0.61 on average) were 25% off, and 100% had the right sign. So rev-vdW-DF2 missed our pass mark (0.2 eV and 25%, with differences under 50% off and 85% right in sign). Trends between faces are barely tested. No measured case had a halogen, a precursor or a large ligand, or was on Mo or a compound.", "That check is of clean faces. Among spectators only two values were checked, water's binding among O on Ru and CO's barrier to burning among O on Rh (with 0.44 of a layer, against the measured 0.5), and the mean absolute error was 0.18 eV (20% of the mean size) in rev-vdW-DF2, 0.33 (37%) in r²SCAN+rVV10, 0.18 (21%) in optB88-vdW and 0.27 (30%) in RPBE. These are too few for a pass.", "A lower arrangement may exist. A fragment that is no step's reactant has seldom had such a start.", "Of 161 random states and tops on covered faces, a search twice as long from another seed found one lower by over 0.1 eV for 29 (18%), by 1.12 eV at most, and only a higher one for 25. It found one for 1 of the 2 that had none.", "In 14 random cases with no spin in the narrower cells, VASP's r²SCAN+rVV10 gave the saddles' heights over their two ends within 0.008 eV of this program's on average (1.0% of their mean size), and 0.04 eV at worst."], "search": "The learned potential PET-MAD relaxed 68 starts, and then 32 changes to the lowest. Some were set aside, as one of the slab's atoms left its site (14 starts). Another learned potential relaxed the lowest again. DFT relaxed 5 of the proposed structures.", "reaction": "CH4(g) → CH4*", "its_energy_eV": {"covered": {"rev-vdW-DF2": -0.14, "r²SCAN+rVV10": -0.13, "optB88-vdW": -0.19, "RPBE": 0.05, "range": "0.24 eV, 188% of their mean size (0.06 eV without RPBE)", "signs": "differ, but only by RPBE's"}, "clean": {"rev-vdW-DF2": -0.13, "r²SCAN+rVV10": -0.13, "optB88-vdW": -0.16, "RPBE": 0.05}}, "rise_from_the_clean_face_eV": {"rev-vdW-DF2": -0.01, "r²SCAN+rVV10": -0.01, "optB88-vdW": -0.03, "RPBE": 0.01, "range": "0.04 eV, of values near zero (0.02 eV without RPBE)", "signs": "too near zero to tell"}, "in_rev-vdW-DF2": {"bonded": "it lies clear of the slab", "bonded_on_the_clean_face": "no bond to the slab", "bonds_to_the_slab_Å": "none, and the nearest contact is 4.63 Å", "own_bonds_Å": {"C1–H2": 1.1, "C1–H3": 1.1, "C1–H4": 1.1, "C1–H5": 1.1}, "bader_charge_e": "not given, as its basins were doubtful", "work_function_eV": {"the_layer_alone": 4.48, "with_it": 4.45}, "wavenumbers_cm-1": "24 56 73 77 95 100 1289 1290 1294 1507 1509 2944 3049 3053 3059", "to_the_nearest_spectators_Å": ["H3–H(l) 2.52", "H5–H(l) 2.64", "H4–H(l) 2.65"], "structure_Å": "C1 0.00 0.00 4.70; H2 -0.15 0.14 5.78; H3 0.82 -0.71 4.54; H4 -0.92 -0.40 4.25; H5 0.25 0.97 4.25; H(l) 0.73 -2.02 2.39; H(l) 2.06 1.05 2.33; H(l) -1.55 -2.07 2.29"}, "doubts": ["Some of these results are doubtful; see the notes after them."], "notes_on_the_results": {"doubts": ["CH4*, with the layer, moves an atom of the slab by about 1.75 Å, so it doesn't simply lie on the face as that was cut.", "In rev-vdW-DF2 2 of 5 starts of CH4* didn't stay as they were. The lowest of those moved an atom of the surface by 2.2 Å, 0.13 eV above the given state.", "The layer itself may not last. In rev-vdW-DF2 a structure of it in which one of the slab's atoms left its site lay 0.73 eV lower, and was set aside."]}, "run_times": ["a search for a fragment's layers with the learned potential PET-MAD (172 atoms): 10,396 s on 16 vCPUs (AMD EPYC).", "anneals by molecular dynamics, and relaxations with a learned potential, and not DFT (132 atoms): 80 s on one shared H100.", "relaxations with a learned potential, and not DFT, 2 runs (132 to 137 atoms): 3 to 4 s each on one shared H100.", "rev-vdW-DF2 relaxation of a slab in our DFT code, 10 runs (132 to 137 atoms): 74 to 1,106 s each on 16 vCPUs (AMD EPYC, Intel Xeon).", "rev-vdW-DF2 single point on a slab in our DFT code, with a search for lower electronic states, 6 runs (132 to 137 atoms): 34 to 887 s each on 16 vCPUs (AMD EPYC, Intel Xeon).", "a search for a fragment's poses with the learned potential PET-MAD (89 atoms): 87 s on 16 vCPUs (AMD EPYC).", "a search for a fragment's poses among spectators with the learned potential PET-MAD (137 atoms): 583 s on 16 vCPUs (AMD EPYC).", "r²SCAN+rVV10 single point on a slab in our DFT code, with a search for lower electronic states, 3 runs (132 to 137 atoms): 150 to 198 s each on 16 vCPUs (AMD EPYC).", "optB88-vdW single point on a slab in our DFT code, with a search for lower electronic states, 3 runs (132 to 137 atoms): 46 to 120 s each on 16 vCPUs (AMD EPYC, Intel Xeon).", "RPBE single point on a slab in our DFT code, with a search for lower electronic states, 3 runs (132 to 137 atoms): 38 to 143 s each on 16 vCPUs (AMD EPYC, Intel Xeon).", "rev-vdW-DF2 force constants of an adsorbate by finite differences in our DFT code (137 atoms): 1,046 s on 16 vCPUs (Intel Xeon)."]}